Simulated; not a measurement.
{"formula": "Ca(SCN)2", "space_group": "C2/c", "property": "Bader charges", "method": {"name": "r²SCAN, with Bader's analysis of the density", "program": "our DFT code", "known_error": "In our tests on over 100 crystals, our DFT code's and VASP's mean charges of an element differed by 0.01 e in the median, and by about 0.3 e at most, in perchlorates, where our DFT code's match a calculation with all the electrons."}, "notes": ["A Bader charge is not an oxidation state: in a salt it's usually smaller, and in an alloy it also counts how the atoms share the space.", "Our own script averages the atoms' charges, and gives any maximum of the density on a bond between two like atoms of a non-metal or metalloid to those atoms.", "The remaining notes are on the crystal's structure and ground state.", "The gap in r²SCAN is typically 20 to 30% too narrow, by our tests."], "values": {"mean_charges_e": {"Ca": 1.64, "C": 0.53, "N": -1.5, "S": 0.15}, "mean_basin_volumes_Å3": {"Ca": 13.4, "C": 9.7, "N": 17.7, "S": 26.6}}, "structure": {"cell": {"a": 9.754, "b": 6.404, "c": 7.761, "beta": 90.29}, "sites": [["Ca", "4e", 0, 0.0883, 0.25], ["C", "8f", 0.1162, 0.3599, 0.8979], ["N", "8f", 0.0566, 0.2128, 0.95], ["S", "8f", 0.2006, 0.4426, 0.3233]], "relaxed_in": "r²SCAN", "starting_structure": "a measured one from the Crystallography Open Database"}, "ground_state": {"method": "r²SCAN", "program": "our DFT code", "energy_above_hull_meV_per_atom": 193, "magnetic_order": "none"}, "run_times": {"this_property": ["Our DFT code, r²SCAN single point with Bader charges (14 atoms, 160 k-points): 23 s on 4 vCPUs (AMD EPYC)."]}}